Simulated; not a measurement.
{"formula": "Na3GdI3Br3", "space_group": "R3", "property": "effective masses", "method": {"name": "r²SCAN+rVV10 without spin–orbit coupling or phonons, as the bare bands' conductivity masses, averaged over each edge's carriers at 300 K", "program": "The DFT code and BoltzTraP2 26.3.1"}, "notes": ["A carrier's mass is the harmonic mean over directions.", "The distance to the next band is the least at one k-point, among the states within 0.1 eV of the edge.", "A density-of-states mass is that of one band with both spins which would hold as many carriers.", "Spin–orbit coupling on its heavy atoms can change the masses markedly.", "The moments are held in their order, which a real crystal may have lost at 300 K. Another order, even of nearly the same energy, can halve or double a heavy mass.", "Values are capped at 50 mₑ. A heavier mass is only rough, and the interpolation's noise can make it far too light.", "Coordinates of k are in the reciprocal axes of the conventional cell.", "The remaining notes are on the crystal's structure and ground state.", "The gap of a halide in r²SCAN+rVV10 is typically 25 to 35% too narrow, by our tests.", "With spin–orbit coupling a gap in r²SCAN+rVV10 is usually too narrow, so it needn't be nearer the real one than the gap without.", "r²SCAN+rVV10 can choose the wrong magnetic order, or give one to a crystal that really has none."], "caution": "Some of these results are doubtful; see the notes after them.", "values": {"electron_mass_mₑ": "over 50", "electron_masses_by_direction_mₑ": {"in the ab plane": "over 50", "along c": "over 50"}, "electron_density_of_states_mass_mₑ": 31, "effective_density_of_conduction_states_at_300_K_per_cm3": 4.4e+21, "conduction_bottom_at": "zone-boundary point k = (0.5, 0, 0.5)", "distance_to_the_next_conduction_band_of_its_spin_eV": 0.03, "distance_to_the_conduction_bottom_of_the_other_spin_eV": 1.03, "hole_mass_mₑ": 2.2, "hole_masses_by_direction_mₑ": {"in the ab plane": 1.5, "along c": 26}, "hole_density_of_states_mass_mₑ": 3.1, "effective_density_of_valence_states_at_300_K_per_cm3": 1.4e+20, "valence_top_at": "near k = (0, 0, 0.25)", "distance_to_the_next_valence_band_of_its_spin_eV": 0.0, "distance_to_the_valence_top_of_the_other_spin_eV": 0.04}, "structure": {"cell": {"a": 7.54, "c": 20.627}, "sites": [["Na", "3a", 0, 0, 0], ["Na", "3a", 0, 0, 0.1723], ["Na", "3a", 0, 0, 0.4781], ["Gd", "3a", 0, 0, 0.6801], ["I", "9b", 0.0179, 0.668, 0.2537], ["Br", "9b", 0, 0.3611, 0.419]], "relaxed_in": "r²SCAN+rVV10", "starting_structure": "a calculated one, made by putting other elements into a structure from the Materials Project or the Crystallography Open Database and relaxing it with the learned potential PET-OMat"}, "ground_state": {"method": "r²SCAN+rVV10", "program": "dft", "energy_above_hull_meV_per_atom": 34, "magnetic_order": "ferromagnetic", "kind_of_order_is_decided_in_this_method": false}, "notes_on_the_results": {"notes": ["Electrons, whose edge lies at the zone-boundary point k = (0.5, 0, 0.5): 2700 mₑ in the ab plane and 2900 along c, with a harmonic mean of 2700. Their density-of-states mass, that of one band with both spins which would hold as many carriers as all their valleys do, is 31.1 mₑ. At the edge's own wavevector, the next band of its spin lies 0.05 eV higher. Among the states within 0.1 eV of the edge, that vertical distance falls to about 0.03 eV. The other spin's edge lies about 1.03 eV higher.", "HSE06 puts the conduction bottom at zone-boundary point k = (0, 0.5, 1), so the electrons' masses may differ from these.", "The conduction bottom is probably gadolinium's empty 4f level, as it chiefly was in 161 of the 162 similar crystals with such heavy electrons whose edges we analysed. The electrons' masses then depend strongly on where that level falls, and in one repeat a second code's was nearly three times as heavy.", "The remaining notes are on the crystal's structure and ground state.", "The magnetic order is undecided, since the lowest states are too close to rank with confidence. The spins lie 7.5 Å or more apart and hardly couple, so they would be paramagnetic at all but the lowest temperatures."], "on_the_method": {"known_error": "We have no test on magnets or on bands as narrow as its electrons', whose masses depend strongly on the functional, and whose real carriers often hop as small polarons."}}, "run_times": {"this_property": ["r²SCAN+rVV10 single point with band energies, 6 runs (10 atoms, 128 k-points, spin-polarised): from 16 s (bands at 1 k-point) to 74 s (bands at 320 k-points) on 16 vCPUs, summing to 3.8 min.", "BoltzTraP2, band interpolation and Boltzmann transport (10 atoms, 12 bands, 342 irreducible k-points): 7 s on 4 vCPUs (Intel Xeon).", "Together these used 60 vCPU-minutes."]}}